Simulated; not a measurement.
{"formula": "ZnIrTaO6", "space_group": "P4_2nm", "property": "Mössbauer parameters", "of": {"nucleus": "193Ir"}, "method": {"name": "r²SCAN", "program": "dft", "known_error": "These runs use the DFT code's usual PAW data, as the ground state did."}, "notes": ["The hyperfine field rests on the calculated magnetic order, leaves out its orbital and dipolar parts, which can be as large, and isn't given as a value. It has hardly been tested at this nucleus, and may be several times off.", "Spin–orbit coupling is left out, which can move the gradients at and beside Ir and Ta. In our tests it moved some heavy elements' by next to nothing, and Bi's in Bi₂Se₃ by over half.", "The gradients are those of the magnetic state, whose order, uneven filling of the orbitals or slight distortion can give a site a gradient or an asymmetry that the structure's symmetry forbids.", "The gradient at Ir depends on how its open d shell is filled, which spin–orbit coupling, left out here, can change. In our tests on four salts of Fe with nearly degenerate d orbitals, the splittings were mostly 1.6 to 3 times too large.", "The remaining notes are on the crystal's structure and ground state.", "The magnetic orders were compared without spin–orbit coupling, which is strong on Ir, and can change which is lowest.", "r²SCAN can choose the wrong magnetic order, or give one to a crystal that really has none."], "caution": "The crystal's structure or ground state is in some doubt; see the notes after the results.", "values": {"sites": {"Ir": {"isomer_shift_mm_per_s": -0.24, "quadrupole_splitting_mm_per_s": 3.51, "Vzz_1e21_V_per_m2": 22.7, "asymmetry": 0.15, "Vzz_axis": "at right angles to c (towards a neighbouring O)", "contact_hyperfine_field_T": null}}}, "structure": {"cell": {"a": 4.644, "c": 9.282}, "sites": [["Zn", "2a", 0, 0, 0], ["Ir", "2a", 0, 0, 0.3325], ["Ta", "2a", 0, 0, 0.6649], ["O", "4c", 0.1905, 0.1905, 0.4996], ["O", "4c", 0.1996, 0.1996, 0.1742], ["O", "4c", 0.2091, 0.2091, 0.823]], "relaxed_in": "r²SCAN", "starting_structure": "a calculated one from the Alexandria database"}, "ground_state": {"method": "r²SCAN", "program": "dft", "energy_above_hull_meV_per_atom": 70, "magnetic_order": "antiferromagnetic"}, "notes_on_the_results": {"notes": ["The parameters are for atoms at rest. Velocities are for the γ ray of 73 keV. The splitting has the sign of eQVzz, for the ground level's tabulated quadrupole moment Q of +751 mb (Stone, IAEA, INDC(NDS)-0833, 2021).", "At Ir the calculation gives a contact hyperfine field of size 60.8 T.", "By Löwdin's projections in the DFT code, Ir's d orbitals hold 6.73 electrons, and dxy + dx²−y² − (dxz + dyz)/2 − dz² is +0.49, with z along the axis of Vzz. These counts move charge from anions to cations, so they compare only between sites with like neighbours, and to about 0.03 electron. A positive imbalance makes Vzz more positive, but uneven p orbitals, which aren't counted, often outweigh it.", "The isomer shift is against Ir metal, from the density at the nucleus by a straight line that is fitted to the measured shifts of 7 sites. So few sites make the known error itself unsure, and five of them are complex ions, which we calculated in salts of our own choice.", "The remaining notes are on the crystal's structure and ground state.", "Without a U, the gap in r²SCAN of a compound with moments on an open d shell can be several times too narrow.", "By the formula's charges, its Ir has four 5d electrons, and in an octahedron spin–orbit coupling usually leaves such an ion with no moment (J = 0). So the real crystal may well have no moments on Ir, and no order of them. In our tests K₂OsBr₆ and Ba₂YIrO₆ kept their moments even with the coupling, though both are really non-magnetic (Warzanowski et al., doi:10.1103/PhysRevB.108.125120, 2023; and Hammerath et al., arXiv:1707.06027, 2017).", "We don't give the band gap with spin–orbit coupling, which is in doubt."]}, "run_times": {"this_property": ["r²SCAN single point with electric field gradients (36 atoms, 243 k-points, spin-polarised): 35 s on 16 vCPUs (Intel Xeon).", "r²SCAN single point (36 atoms, 243 k-points, spin-polarised): 64 s on 16 vCPUs (AMD EPYC).", "Together these used 26 vCPU-minutes."]}}